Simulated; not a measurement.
{"formula": "V2O5", "space_group": "Pmmn", "property": "point defect", "of": {"defect": "Nb on V's site"}, "method": {"name": "HSE06 supercell at one k-point, with the atoms relaxed from where r²SCAN+rVV10 left them after a search in PBEsol, and corrected for its size, with r²SCAN+rVV10's changes of energy in a larger supercell of 224 atoms", "program": "VASP 6.6.1, with our DFT code for the band gap and the permittivities, and pydefect 0.10.1 for the correction", "known_error": "Twelve levels of V to Ni in five semiconductors, none an oxide or halide, lay 0.2 eV too near the valence band on average and up to 0.75; those tests had no larger supercell, no relaxation in the hybrid and no 4d or 5d guest."}, "notes": ["Charges from +4 to −2 were calculated, in a supercell of 112 atoms whose images lie 11.0 Å apart. There, at one mean-value k-point, away from Γ, VASP relaxed 36 defect structures with PBEsol, and then, with r²SCAN+rVV10, the best at each charge that the defect held. A relaxation stops, often at its first step in the second functional, once it is predicted to gain under 4 meV more in the first or 8 meV in the second, and that gain is counted. One that runs out of steps may have up to 50 meV left. The size correction (after Kumagai and Oba) uses a static permittivity of 5 to 27 by axis.", "Where Nb has a partly filled d or f shell, its levels are less sure, since its starting structures and spins come from semilocal functionals, and a hybrid too can misplace such a shell.", "An electron that might trap itself beside it wasn't sought. This Nb has no valence electron left to give once the defect's charge is 0, so at +2 the further holes are on the host's atoms. Only the nearest neighbours are listed, so longer bonds may be left out.", "The remaining notes are on the crystal's structure and ground state.", "A real form can lie above another if it is made at high pressure or temperature. DFT can also misrank two forms, as r²SCAN puts rutile above anatase, and hcp Co above bcc.", "In our tests on thirteen oxides of pentavalent V, the gap in r²SCAN was from 13% narrower than the measured one to 30% wider, and more often wider."], "caution": "Some of these results are doubtful; see the notes after them.", "structure": {"origin_choice": 2, "cell": {"a": 3.535, "b": 11.564, "c": 4.222}, "sites": [["V", "4e", 0.25, 0.1018, 0.1118], ["O", "2a", 0.25, 0.25, 1.0064], ["O", "4e", 0.25, 0.1032, 0.4852], ["O", "4e", 0.25, 0.5687, 0.9962]], "relaxed_in": "r²SCAN+rVV10", "starting_structure": "a calculated one from the Materials Project"}, "values": {"host_band_gap_eV": 3.37, "stable_charges": [3, 2, 0], "transition_levels": [{"charges": "+3/+2", "above_valence_band_eV": 0.95, "below_conduction_band_eV": 2.43}, {"charges": "+2/0", "above_valence_band_eV": 1.01, "below_conduction_band_eV": 2.36}]}, "ground_state": {"method": "r²SCAN+rVV10", "program": "our DFT code", "energy_above_hull_meV_per_atom": 13, "magnetic_order": "none"}, "notes_on_the_results": {"notes": ["VASP then relaxed the perfect cell and five of the defect's structures in HSE06, on the same lattice but without dispersion forces. The perfect cell's atoms moved by up to 0.03 Å, which gained 0.65 eV, and the defect's structures were given the same moves beforehand. The valence-band top is the perfect cell's highest level, moved by r²SCAN's step from its k-point to the true top. The gap of 3.37 eV is HSE06's by our DFT code on r²SCAN's structure, plus the 0.11 eV by which relaxing widened it at the cell's k-point.", "With r²SCAN+rVV10, VASP also relaxed the states that are stable or nearly so in a larger supercell, of 224 atoms whose images lie 14.3 Å apart, and corrected them likewise. That changed their energies by +0.54 eV at +4, +0.05 eV at +3, −0.07 eV at +2, −0.02 eV at +1 and −0.01 eV at 0. HSE06 wasn't run in that cell, and its energies at those charges are given the same changes.", "As the Fermi level rises through the gap, the defect's charge goes from +3 to +2, then 0. (+3/+2) lies 0.95 eV above the valence-band top and 2.43 eV below the conduction-band bottom. (+2/0) lies 1.01 eV above the valence-band top and 2.36 eV below the conduction-band bottom. It takes more than one electron at once (negative U), and there the charge +1 lies 0.28 eV higher. No negative state was found to be stable in the gap.", "Counting from the valence-band top, the study from r²SCAN+rVV10's energies, in HSE06's gap of 3.26 eV on r²SCAN's structure, has (+3/0) at 0.83 eV.", "At a charge of 0, it has 4 O at 1.74 to 1.96 Å, where V had 4 O at 1.55 to 1.86 Å. At a charge of +2, it has 6 O at 1.82 to 2.17 Å, where V had 5 O at 1.55 to 2.03 Å, and lies 0.8 Å off the site, and one O atom has moved 1.2 Å off its site, and two O have formed a bond of 1.44 Å. At a charge of +3, with one unpaired electron and 93% of the atoms' spin on two O, it has 6 O at 1.83 to 2.23 Å, where V had 5 O at 1.55 to 2.03 Å, and lies 1.0 Å off the site, and one O atom has moved 1.1 Å off its site, and two O have formed a bond of 1.32 Å.", "At a charge of +4 it can rearrange, but the best such structure that was found misses being stable by 0.51 eV where it comes nearest: it has 4 O at 1.73 to 2.10 Å, where V had 4 O at 1.55 to 1.86 Å (of which 1 O is now 2.32 Å away), and lies 1.2 Å off the site, and one O atom has moved 2.1 Å towards the defect's site, and two O have formed a bond of 1.40 Å.", "The defect's own relaxation in HSE06 gained 0.25 eV at +4, 0.11 eV at +3, 0.07 eV at +2, 0.05 eV at +1 and 0.01 eV at 0.", "The following capture's numbers are only for information, and aren't settled, since one of its two states isn't counted as stable. At a charge of +2 the defect can capture an electron from the conduction-band bottom, which frees 2.08 eV. The atoms then move, by 11.4 amu^½ Å in mass-weighted distance, and give 1.70 eV to phonons, so the emission peaks at 0.38 eV. Of that relaxation, 0.14 eV is the correction for the cell's size, mostly for the ions' polarisation beyond it. The motion and its forces are only those within the cell. By the forces that set off that motion, the phonons' mean energy is 36 meV, and so the Huang–Rhys factor is 48. That makes the band 0.58 eV wide at half its height in the cold, and 0.75 eV at 300 K. The two states' parabolas cross 0.02 eV up, which is the classical barrier to capture without light. Any error in HSE06's gap passes into these energies. This capture is at the level (+2/+1), 1.29 eV above the valence-band top and 2.08 eV below the conduction-band bottom. That isn't among the levels above, since the state at a charge of +1 misses being stable by 0.28 eV where it comes nearest. In that state, with one unpaired electron and 49% of the atoms' spin on one O, it has 5 O at 1.76 to 2.13 Å, where V had 5 O at 1.55 to 2.03 Å.", "In the study in r²SCAN, but for the move of the valence-band top to HSE06's, the last hole at a charge of +3 and +2 is bound hardly more deeply, if at all, than one that traps itself in the perfect crystal, which gains 0.38 eV with its self-interaction avoided. So it may belong or pass to the host, and those charges may not be stable. In such a compound of V, HSE06's gap may be too wide as well as too narrow, and the levels' depths err with it.", "The remaining notes are on the crystal's structure and ground state.", "The crystal's relaxation moved far from the starting structure.", "The crystal lies 13 meV per atom above another structure of this formula, one from our own calculations in space group P4/n."]}, "run_times": {"this_property": ["Our DFT code, r²SCAN single point, 2 runs (14 atoms): 8 s (48 k-points) and 14 s (224 k-points) on 4 vCPUs (AMD EPYC).", "Our DFT code, r²SCAN single point with band energies (14 atoms, 48 k-points, bands at 97 k-points): 6 s on 16 vCPUs (AMD EPYC).", "Our DFT code, r²SCAN single point with band energies, 3 runs (14 atoms): from 8 s (48 k-points, bands at 8 k-points) to 13 s (120 k-points, bands at 4 k-points) on 4 vCPUs (AMD EPYC), summing to 31 s.", "Our DFT code, HSE06 single point with band energies (14 atoms, 64 k-points, bands at 3 k-points): 50 s on 16 vCPUs (AMD EPYC).", "Our DFT code, r²SCAN DFPT Γ-point phonons, permittivity and Born charges with their ground state (14 atoms, 100 k-points, further k-points of its own for the field's response): 26 s on 16 vCPUs (AMD EPYC).", "pydefect, finite-size charge corrections, 53 runs: 2 to 19 s each on 4 vCPUs, summing to 3.8 min.", "Its runs, timed or not, include those on the perfect crystal, and the semilocal search for the defect's structures."]}}